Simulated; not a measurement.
{"film": "amorphous Ga–Zn oxide (Ga:Zn = 2:1)", "defect": "none", "method": "Plane-wave PAW DFT in VASP 6.6.1, with the potentials In_d, Ga_d_GW, Zn, O and H, at 450 eV, in a periodic amorphous cell of about 72 metal atoms, made self-consistent at the one k-point (¼, ¼, ¼). Each run begins with a rough one in PBEsol, which in a charged cell gives a BRMIX warning, as it starts from neutral atoms. Every run is a single point at a structure that r²SCAN relaxed in our DFT code, in a cell that a learned potential had quenched. r²SCAN and LAK are meta-GGAs, and HSE06 is a screened hybrid. A quadrupole coupling, as NMR sees it, is C_Q = eQV_zz/h, where V_zz is the largest principal value in size of the electric field gradient at the nucleus, with the atoms at rest and no spin. η is that tensor's asymmetry, from 0 to 1, and near 1 the sign of C_Q means little. Q is 2.85783 for ²H, −25.58 for ¹⁷O, 772 for ¹¹⁵In, 107 for ⁷¹Ga and 122 for ⁶⁷Zn, in mb (Pyykkö, Mol. Phys. 116, 1328, 2018), the last good to 8%. The cores are frozen, so their polarisation is left out. Semicore r²SCAN frees the s and p shells under the metals' d shells, with their _sv_GW potentials at 520 eV. In, Ga and Zn count as bonded to O within 2.65, 2.35 and 2.5 Å, and to H within 2.45, 2.2 and 2.25, and H to O within 1.3.", "film's_making": "The film is modelled by 8 cubic, periodic and stoichiometric cells of 168 atoms, with no surface and no hydrogen of their own. A learned potential cooled each from a melt, at 10 K/ps from 1,900 to 700 K, at no pressure. r²SCAN relaxed the cells to zero pressure, though a cube keeps a shear stress of about 1 GPa, and aged them: it put a vacancy (neutral, and +2) or a proton at each O, or a hydride beside each metal atom, relaxed, undid that and relaxed again, and kept any form that was over 0.04 eV lower with no O–O or metal–metal bond. A wider search can still find lower ones. A sputtered or ALD film isn't made so, and its structure may differ.", "known_errors": "Against PySCF's r²SCAN with all electrons in 11 small molecules, the gradients at In, Ga and Zn were on average 10 to 12% too small with the usual potentials, and 2 to 4% with semicore ones, which free the next s and p shells. With either they were about 4% too small at O, and 3% too large at H. In four cells of amorphous InGaZnO₄, semicore potentials raised In's by 10%, Ga's by 9% and Zn's by 4%. No value here is corrected for that. In five defects' cells with the usual potentials, a cutoff of 600 eV or four k-points moved an element's in r²SCAN by under 1% on average. No larger cell was tried, and no second code has repeated a film.", "lab_check": "Against seven measured couplings of Zn, Ga and O in crystalline oxides and hydroxides, r²SCAN's median miss was 20%, which misses our bar of 15%, LAK's 20% and HSE06's 18%. r²SCAN's were 20 to 26% too small at three Ga, 43% at the one Zn, and up to 17% too large at three O. With semicore potentials, which we tried afterwards, its median miss was 18%. We found none at In or H, or in a film.", "series": "Quadrupole couplings: perfect cells of amorphous Ga–Zn oxide (Ga:Zn = 2:1)", "cell": {"name": "cell 1", "atoms": "Ga48 Zn24 O96", "side_Å": 12.83, "film's_density_g/cm³": 5.08}, "⁷¹Ga": {"columns": "the atom (and its neighbours), its shortest and longest bonds in Å, C_Q in MHz in r²SCAN, LAK, HSE06 and semicore r²SCAN, and η in r²SCAN", "rows": ["0 (4 O) 1.81 1.90 17.6 17.7 18.6 19.0 0.86", "1 (5 O) 1.83 2.06 -11.0 -11.2 -11.4 -12.1 0.50", "2 (5 O) 1.84 2.19 15.1 15.4 15.7 -15.9 0.96", "3 (4 O) 1.84 1.88 -5.9 -5.9 -6.1 -6.7 0.43", "4 (4 O) 1.83 1.95 20.2 20.3 21.2 21.9 0.97", "5 (4 O) 1.79 1.90 -20.2 -20.2 -21.1 -22.1 0.82", "6 (4 O) 1.80 1.87 -13.4 -13.3 -13.8 -14.8 0.52", "7 (4 O) 1.82 1.89 15.5 15.4 16.2 16.9 0.98", "8 (4 O) 1.80 1.87 16.3 16.1 16.7 17.6 0.80", "9 (4 O) 1.83 1.91 -9.5 -9.6 -9.9 -10.6 0.61", "10 (4 O) 1.83 1.90 -10.9 -10.7 -11.3 -11.4 0.91", "11 (5 O) 1.87 2.07 -9.3 -9.4 -9.6 -10.4 0.31", "12 (4 O) 1.85 1.89 -9.3 -9.3 -9.7 -10.1 0.72", "13 (4 O) 1.80 1.88 15.0 15.0 15.6 16.7 0.48", "14 (4 O) 1.82 1.87 17.2 17.3 17.8 18.8 0.76", "15 (4 O) 1.83 1.90 9.6 9.6 10.1 10.2 0.70", "16 (4 O) 1.84 1.90 16.2 16.1 16.8 17.8 0.38", "17 (4 O) 1.83 1.92 14.1 14.2 14.8 15.5 0.79", "18 (4 O) 1.79 1.95 15.4 15.5 16.2 16.6 0.39", "19 (5 O) 1.86 2.20 -23.7 -23.7 -24.5 -25.4 0.73", "20 (4 O) 1.83 1.90 -20.0 -20.2 -20.8 -22.2 0.48", "21 (4 O) 1.82 1.87 14.4 14.3 14.7 15.8 0.67", "22 (4 O) 1.83 1.85 -10.9 -10.9 -11.2 -11.9 0.38", "23 (5 O) 1.90 1.99 -14.3 -14.3 -14.8 -15.3 0.88", "24 (4 O) 1.81 1.91 -19.1 -19.1 -20.1 -21.1 0.83", "25 (5 O) 1.87 2.19 8.2 8.4 8.4 8.7 0.40", "26 (4 O) 1.81 1.90 14.7 14.9 15.5 15.8 0.87", "27 (4 O) 1.83 1.86 -9.5 -9.5 -9.9 -10.8 0.21", "28 (4 O) 1.81 1.89 17.2 17.3 17.8 18.5 0.33", "29 (4 O) 1.81 1.92 16.2 16.4 17.0 17.9 0.08", "30 (4 O) 1.83 1.92 15.7 15.7 16.4 17.7 0.98", "31 (4 O) 1.80 1.90 -23.0 -22.9 -24.1 -25.0 0.34", "32 (4 O) 1.79 1.91 23.5 23.5 24.2 25.4 0.52", "33 (4 O) 1.86 1.89 -13.1 -13.2 -13.7 -15.1 0.25", "34 (4 O) 1.81 1.88 11.2 11.2 11.7 12.0 0.29", "35 (4 O) 1.82 1.86 13.1 13.1 13.5 15.0 0.59", "36 (5 O) 1.82 2.16 -21.3 -21.3 -22.1 -22.9 0.94", "37 (4 O) 1.80 1.93 17.2 17.2 18.0 18.6 0.45", "38 (4 O) 1.83 1.87 -15.6 -15.6 -16.3 -16.9 0.12", "39 (5 O) 1.88 2.17 -11.4 -11.6 -12.0 -12.1 0.21", "40 (5 O) 1.86 2.01 -14.0 -14.2 -14.4 -15.1 0.91", "41 (4 O) 1.78 1.88 -18.4 -18.4 -19.2 -19.8 0.85", "42 (4 O) 1.82 1.93 22.5 22.7 23.3 24.4 0.92", "43 (5 O) 1.85 2.08 15.3 15.4 15.7 16.7 0.67", "44 (4 O) 1.84 1.87 19.6 19.5 20.2 21.6 0.88", "45 (5 O) 1.86 2.04 -11.2 -11.3 -11.6 -12.2 0.72", "46 (4 O) 1.82 1.86 -6.0 -6.1 -6.3 -6.6 0.81", "47 (4 O) 1.76 1.87 -19.5 -19.4 -20.4 -21.2 0.91"], "mean_size_of_C_Q_MHz": {"all": {"r²SCAN": 15.0, "LAK": 15.1, "HSE06": 15.6, "semicore r²SCAN": 16.4}, "the 37 with 4 O": {"r²SCAN": 15.3, "LAK": 15.3, "HSE06": 15.9, "semicore r²SCAN": 16.8}, "the 11 with 5 O": {"r²SCAN": 14.1, "LAK": 14.2, "HSE06": 14.6, "semicore r²SCAN": 15.2}}}, "⁶⁷Zn": {"columns": "the atom (and its neighbours), its shortest and longest bonds in Å, C_Q in MHz in r²SCAN, LAK, HSE06 and semicore r²SCAN, and η in r²SCAN", "rows": ["48 (4 O) 1.88 1.99 14.2 14.3 14.5 14.1 0.83", "49 (6 O) 2.05 2.33 -18.7 -19.1 -19.2 -18.5 0.77", "50 (3 O) 1.86 1.98 46.0 46.5 46.8 48.0 0.86", "51 (5 O) 1.99 2.16 17.7 18.1 17.8 17.9 0.29", "52 (5 O) 2.00 2.15 15.5 15.9 15.4 16.7 0.18", "53 (4 O) 1.95 2.08 -10.8 -10.9 -11.2 -11.0 0.39", "54 (4 O) 1.92 2.10 -25.2 -25.6 -26.2 -26.6 0.86", "55 (4 O) 1.91 2.09 27.2 27.8 27.6 27.1 0.34", "56 (4 O) 1.93 2.05 -25.1 -25.5 -26.2 -26.8 0.81", "57 (4 O) 1.91 2.12 24.3 24.7 24.7 24.5 0.71", "58 (4 O) 1.90 2.08 -16.0 -16.1 -16.4 -16.7 0.65", "59 (4 O) 1.88 2.02 -21.8 -22.0 -22.8 -22.8 0.35", "60 (4 O) 1.93 2.00 -10.0 -10.1 -10.2 -10.9 0.36", "61 (4 O) 1.91 2.03 -19.6 -19.8 -20.5 -20.4 0.39", "62 (4 O) 1.90 2.03 31.7 32.3 32.0 32.8 0.48", "63 (4 O) 1.88 2.07 -28.4 -28.5 -29.8 -29.1 0.78", "64 (4 O) 1.99 2.04 -9.7 -10.0 -9.9 -10.4 0.64", "65 (5 O) 1.88 2.29 -32.7 -33.1 -34.2 -33.6 0.05", "66 (4 O) 1.90 1.99 18.8 19.2 19.0 19.2 0.65", "67 (4 O) 1.93 2.06 15.9 16.1 16.2 17.0 0.47", "68 (4 O) 1.92 2.09 25.0 25.5 25.2 25.6 0.40", "69 (4 O) 1.89 1.99 25.4 25.7 25.6 26.5 0.56", "70 (5 O) 1.94 2.23 -16.5 -16.9 -17.0 -16.4 0.43", "71 (4 O) 1.92 2.23 28.3 28.8 28.7 30.1 0.43"], "mean_size_of_C_Q_MHz": {"all": {"r²SCAN": 21.9, "LAK": 22.2, "HSE06": 22.4, "semicore r²SCAN": 22.6}, "the 18 with 4 O": {"r²SCAN": 21.0, "LAK": 21.3, "HSE06": 21.5, "semicore r²SCAN": 21.8}, "the 4 with 5 O": {"r²SCAN": 20.6, "LAK": 21.0, "HSE06": 21.1, "semicore r²SCAN": 21.2}}}, "¹⁷O": {"columns": "the atom (and its neighbours), its shortest and longest bonds in Å, C_Q in MHz in r²SCAN, LAK, HSE06 and semicore r²SCAN, and η in r²SCAN", "rows": ["72 (Ga3) 1.83 1.90 6.11 5.67 6.35 6.13 0.14", "73 (Ga2Zn) 1.89 2.03 3.79 3.63 3.91 3.80 0.46", "74 (Ga3) 1.81 1.90 5.99 5.63 6.17 6.01 0.43", "75 (Ga2Zn) 1.82 1.95 4.26 4.04 4.38 4.27 0.79", "76 (Ga2Zn) 1.84 1.94 5.37 4.88 5.58 5.38 0.51", "77 (Ga2Zn) 1.86 2.06 5.15 4.80 5.33 5.16 0.33", "78 (Ga3) 1.90 2.00 6.79 6.41 6.96 6.81 0.45", "79 (Ga3) 1.85 1.95 6.45 6.11 6.60 6.46 0.24", "80 (Ga2Zn) 1.87 1.93 5.17 4.91 5.29 5.18 0.40", "81 (Ga2Zn2) 1.89 2.07 3.33 3.16 3.43 3.35 0.46", "82 (GaZn2) 1.82 1.96 -4.43 -4.20 -4.57 -4.44 0.89", "83 (GaZn2) 1.85 1.92 4.59 4.29 4.74 4.59 0.48", "84 (Ga3) 1.83 2.00 5.56 5.15 5.76 5.58 0.31", "85 (Ga3) 1.83 1.91 5.05 4.72 5.22 5.06 0.26", "86 (Ga3) 1.85 1.91 5.13 4.71 5.38 5.14 0.20", "87 (Ga2Zn) 1.84 1.91 5.65 5.22 5.86 5.66 0.41", "88 (Ga2Zn) 1.81 2.04 -5.34 -5.05 -5.53 -5.36 0.99", "89 (Ga2) 1.76 1.80 4.91 4.57 5.07 4.92 0.70", "90 (Ga2Zn) 1.86 2.00 3.22 3.07 3.33 3.22 0.72", "91 (Ga2Zn) 1.81 1.93 5.25 4.90 5.44 5.26 0.45", "92 (Ga2Zn) 1.83 1.96 6.51 6.08 6.69 6.53 0.21", "93 (Ga2Zn) 1.83 1.95 5.51 5.11 5.70 5.52 0.84", "94 (Ga2Zn2) 1.90 2.12 -2.29 -2.12 -2.43 -2.31 0.31", "95 (Ga3) 1.84 1.92 5.97 5.49 6.20 5.98 0.30", "96 (Ga2Zn) 1.85 1.98 4.19 3.91 4.31 4.18 0.72", "97 (GaZn2) 1.82 1.99 4.27 3.94 4.44 4.27 0.48", "98 (Ga2Zn) 1.81 2.03 4.16 3.93 4.25 4.16 0.71", "99 (GaZn3) 1.91 2.10 -1.26 -1.17 -1.37 -1.29 0.95", "100 (Ga2Zn2) 1.84 2.29 -3.40 -3.28 -3.53 -3.41 0.67", "101 (Ga2Zn) 1.84 1.99 5.51 5.14 5.68 5.53 0.55", "102 (Ga2Zn) 1.87 2.08 3.70 3.52 3.80 3.71 0.86", "103 (Ga3) 1.86 1.92 6.44 5.92 6.67 6.47 0.34", "104 (Ga2Zn2) 1.86 2.33 -3.94 -3.73 -4.12 -3.96 0.16", "105 (Ga2Zn2) 1.90 2.16 4.20 4.10 4.26 4.19 0.79", "106 (Ga2Zn) 1.84 1.93 5.40 5.00 5.60 5.41 0.24", "107 (Ga2Zn) 1.83 2.16 3.75 3.58 3.88 3.75 0.75", "108 (Ga2Zn) 1.79 1.96 5.86 5.50 6.01 5.86 0.56", "109 (Ga3) 1.86 1.90 4.94 4.53 5.17 4.96 0.80", "110 (Ga2Zn) 1.81 1.96 5.21 4.85 5.40 5.21 0.81", "111 (Ga2Zn) 1.79 2.08 -3.86 3.67 -3.98 -3.87 0.97", "112 (Ga2Zn) 1.83 1.99 4.52 -4.30 4.65 4.53 0.98", "113 (Ga2Zn) 1.86 1.98 3.67 3.43 3.82 3.69 0.65", "114 (Ga3) 1.84 1.87 5.87 5.53 6.07 5.89 0.12", "115 (Ga2Zn2) 1.90 2.09 3.02 2.88 3.09 3.03 0.75", "116 (Ga3) 1.78 1.93 5.31 4.86 5.54 5.33 0.35", "117 (GaZn3) 1.86 2.09 2.32 2.25 2.41 2.33 0.79", "118 (GaZn2) 1.82 1.94 4.46 4.05 4.61 4.47 0.51", "119 (GaZn2) 1.81 1.94 5.13 4.75 5.28 5.13 0.76", "120 (Ga2Zn) 1.81 2.00 5.20 4.86 5.35 5.20 0.69", "121 (GaZn2) 1.80 1.98 4.90 4.52 5.08 4.90 0.43", "122 (Ga2Zn) 1.83 2.07 4.28 4.02 4.44 4.29 0.85", "123 (Ga2Zn) 1.84 2.02 5.05 4.82 5.19 5.06 0.12", "124 (Ga3) 1.87 1.93 5.63 5.21 5.88 5.64 0.08", "125 (GaZn2) 1.82 1.97 -3.61 -3.50 -3.71 -3.61 0.90", "126 (Ga2Zn2) 1.85 2.16 -3.52 -3.41 -3.62 -3.52 0.83", "127 (Ga2Zn) 1.81 1.99 5.39 5.08 5.53 5.39 0.37", "128 (Ga2Zn2) 1.86 2.13 -1.81 -1.66 -1.93 -1.82 0.49", "129 (Ga2Zn) 1.86 2.04 4.11 3.87 4.22 4.11 0.17", "130 (GaZn3) 1.84 2.18 -3.69 -3.46 -3.82 -3.69 0.79", "131 (Ga2Zn) 1.84 2.03 5.44 5.09 5.61 5.45 0.83", "132 (GaZn2) 1.79 1.89 5.00 4.57 5.20 5.01 0.68", "133 (Ga2Zn2) 1.90 2.19 -3.72 -3.53 -3.84 -3.72 0.25", "134 (Ga3) 1.84 1.88 5.63 5.27 5.82 5.64 0.05", "135 (Ga3) 1.84 1.95 4.93 4.59 5.08 4.94 0.43", "136 (Ga3) 1.82 2.06 5.35 4.98 5.54 5.36 0.67", "137 (GaZn2) 1.82 1.99 -4.08 -3.86 -4.21 -4.09 0.86", "138 (GaZn2) 1.82 1.93 4.82 4.57 4.96 4.82 0.35", "139 (Ga2Zn) 1.83 1.93 4.81 4.59 4.95 4.81 0.35", "140 (Ga3) 1.86 1.92 6.11 5.66 6.33 6.12 0.32", "141 (Ga3) 1.80 2.17 5.35 5.02 5.48 5.37 0.50", "142 (Ga2Zn) 1.88 2.13 -3.85 -3.68 -4.00 -3.86 0.73", "143 (Ga3Zn) 1.85 2.28 -3.59 -3.40 -3.70 -3.60 0.58", "144 (Ga3) 1.87 1.93 5.56 5.19 5.76 5.57 0.48", "145 (Ga3) 1.85 2.01 4.82 4.55 4.97 4.84 0.76", "146 (GaZn3) 1.87 2.26 -2.70 -2.60 -2.80 -2.71 0.35", "147 (Ga2Zn) 1.87 2.08 5.51 5.34 5.60 5.51 0.48", "148 (Ga2Zn) 1.83 2.00 5.66 5.23 5.84 5.67 0.78", "149 (Ga3) 1.84 1.99 6.71 6.28 6.91 6.74 0.33", "150 (Ga2Zn) 1.84 1.96 6.05 5.59 6.28 6.07 0.54", "151 (Ga3) 1.86 1.92 5.17 4.90 5.35 5.18 0.35", "152 (Ga2Zn) 1.85 1.94 5.71 5.31 5.90 5.72 0.75", "153 (Ga2Zn2) 1.87 2.15 2.06 1.97 2.14 2.08 0.83", "154 (Ga2Zn2) 1.88 2.23 -2.94 -2.80 -3.08 -2.96 0.28", "155 (Ga2Zn) 1.81 1.99 5.45 4.98 5.66 5.46 0.49", "156 (GaZn2) 1.85 1.90 5.12 4.69 5.29 5.13 0.73", "157 (Ga3) 1.88 1.95 6.74 6.43 6.89 6.76 0.24", "158 (Ga2Zn) 1.80 2.02 4.92 4.65 5.02 4.92 0.15", "159 (Ga2Zn2) 1.83 2.19 3.67 -3.44 3.79 3.68 0.99", "160 (Ga3) 1.83 2.04 5.57 5.19 5.77 5.59 0.45", "161 (Ga2Zn) 1.81 1.99 5.50 5.06 5.73 5.52 0.15", "162 (Ga2Zn) 1.83 2.02 6.16 5.74 6.34 6.17 0.20", "163 (Ga3) 1.83 2.03 5.91 5.51 6.10 5.92 0.07", "164 (Ga2Zn) 1.85 1.99 4.44 4.23 4.55 4.45 0.51", "165 (Ga2Zn) 1.83 1.99 -4.84 -4.60 -5.02 -4.86 0.95", "166 (Ga2Zn) 1.80 1.98 4.83 4.46 4.99 4.83 0.96", "167 (Ga2Zn) 1.82 2.00 4.90 4.57 5.07 4.92 0.72"], "mean_size_of_C_Q_MHz": {"all": {"r²SCAN": 4.76, "LAK": 4.46, "HSE06": 4.92, "semicore r²SCAN": 4.77}, "the 78 with 3 metals": {"r²SCAN": 5.14, "LAK": 4.8, "HSE06": 5.3, "semicore r²SCAN": 5.15}, "the 17 with 4 metals": {"r²SCAN": 3.03, "LAK": 2.88, "HSE06": 3.14, "semicore r²SCAN": 3.04}}}, "run_times": ["r²SCAN ground state, with core levels and field gradients, in VASP (168 atoms): 550 s on 16 vCPUs (Intel Xeon).", "LAK ground state, with core levels and field gradients, in VASP (168 atoms): 611 s on 16 vCPUs (Intel Xeon).", "HSE06 ground state, with core levels and field gradients, in VASP (168 atoms): 2,586 s on 16 vCPUs (Intel Xeon).", "semicore r²SCAN ground state, with core levels and field gradients, in VASP (168 atoms): 2,672 s on 16 vCPUs (AMD EPYC)."]}